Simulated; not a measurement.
{"formula": "ZrAuB", "space_group": "Cmcm", "property": "electric field gradients and quadrupole couplings", "method": {"name": "r²SCAN", "program": "dft", "known_error": "These runs use's own PAW data, which differ from the ground state's."}, "notes": ["The gradients are for atoms at rest. Vzz is the tensor's principal value of largest size. A coupling is the size of eQVzz/h, for the isotope's tabulated quadrupole moment Q (Stone, IAEA, INDC(NDS)-0833, 2021).", "Spin–orbit coupling is left out, which can move the gradients at and beside Au. In our tests it moved some heavy elements' by next to nothing, and Bi's in Bi₂Se₃ by over half."], "caution": "Some of these results are doubtful; see the notes after them.", "values": {"sites": {"Zr": {"Vzz_1e21_V_per_m2": -1.9, "asymmetry": 0.59, "isotope": "91Zr", "quadrupole_coupling_size_MHz": 8.07, "highest_NQR_line_MHz": 2.29}, "Au": {"Vzz_1e21_V_per_m2": -9.0, "asymmetry": 0.29, "Vzz_axis": "along b (towards a neighbouring B)", "isotope": "197Au", "quadrupole_coupling_size_MHz": 119, "highest_NQR_line_MHz": 60.3}, "B": {"Vzz_1e21_V_per_m2": 0.55, "asymmetry": 0.15, "isotope": "11B", "quadrupole_coupling_size_MHz": 0.536, "highest_NQR_line_MHz": 0.269}}}, "structure": {"cell": {"a": 3.607, "b": 14.801, "c": 3.242}, "sites": [["Zr", "4c", 0, 0.0901, 0.25], ["Au", "4c", 0, 0.3006, 0.25], ["B", "4c", 0, 0.4727, 0.25]], "relaxed_in": "r²SCAN", "starting_structure": "a calculated one from the Alexandria database"}, "ground_state": {"method": "r²SCAN", "program": "dft", "energy_above_hull_meV_per_atom": 75, "magnetic_order": "none"}, "notes_on_the_results": {"notes": ["By Löwdin's projections in the DFT code, Au's d orbitals hold 9.58 electrons, and dxy + dx²−y² − (dxz + dyz)/2 − dz² is +0.05, with z along the axis of Vzz. These counts move charge from anions to cations, so they compare only between sites with like neighbours, and to about 0.03 electron. A positive imbalance makes Vzz more positive, but uneven p orbitals, which aren't counted, often outweigh it.", "The gradient at Au is less sure than the known error says. Those of linear gold(I) were 11 to 38% too small, and those of square-planar gold(III) up to 1.9 mm/s off, most of all where the measured one is near zero.", "At Zr and B, a coarser mesh of k-points may change the gradient by up to a quarter, or by 0.04 × 10²¹ V/m² where it is small."]}, "run_times": {"this_property": ["r²SCAN single point with electric field gradients (6 atoms, 4,608 k-points): 54 s on 4 vCPUs (Intel Xeon).", "r²SCAN single point with electric field gradients on a coarser k-mesh as a check (6 atoms, 2,016 k-points): 22 s on 4 vCPUs (Intel Xeon).", "r²SCAN single point (6 atoms, 1,024 k-points): 26 s on 4 vCPUs (AMD EPYC).", "Together these used 6.8 vCPU-minutes."]}}